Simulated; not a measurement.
{"material": "amorphous Hf₀.₉Y₀.₁O₁.₁₉N₀.₅₁ on 4H-SiC", "family": "amorphous insulators on GaN and silicon carbide", "design": {"channel": "4H-SiC", "host": "Hf", "guest": "Y", "share": 0.1, "nitrogen": 0.3}, "what": "one cell of amorphous Hf₀.₉Y₀.₁O₁.₁₉N₀.₅₁", "formula": "Hf35Y4N20O46", "method": "Quenched from the melt with the learned potential PET-MAD, which also gave the vibrations, and relaxed with its cell in r²SCAN (our DFT code). The gap with vibrations is from one snapshot, so its difference from the gap at rest is noisy. A gap is at Γ. It passes over one filled level for every 20 anions, and up to as many empty ones that are spread over fewer than ten atoms. The optical permittivity is from r²SCAN in VASP.", "check_against_measurements": {"summary": "Barriers for holes were compared with 18 photoemission values from three groups, mostly of simple oxides on GaN. A change of insulator within one group's values was 0.63 eV off, against 1.03 eV for predicting no change, but among the metal oxides alone it was hardly better than predicting no change. Barriers for electrons failed the same check (1.6 eV off, no better than no change), and oxynitrides, the interface's own dipole and the other properties are unchecked.", "properties": {"barrier for holes": {"bar": "missed, with an error in a change of 0.63 eV, where 0.5 was allowed and predicting no change gives 1.03", "least_change_taken_as_resolved": "0.65 eV"}}, "failed": {"barrier for electrons": "an error in a change of 1.63 eV, against a bar of 0.50 and 1.60 for predicting no change"}}, "known_limit": "Against 12 measured cases on GaN and SiC, ten of this method's conduction edges were within about 0.8 eV, as often high as low. MgO's was about 3 eV too low, and that of an oxide of Al and Ti 1.5 eV too high. So a change in the barrier for electrons between insulators was no better than predicting none.", "caveats": ["By our own rule, a cell is partly crystallised if its cations' strongest Bragg peak is over half a perfect crystal's. Glassy ones have 0.15 to 0.4 of it, and some lie between.", "The hybrid's gaps of these glasses can miss those of real films by about 2 eV either way. Silica's is 9.9 eV against a measured 8.9 (Afanas'ev and Stesmans, 2000), and MgO's barriers on GaN are 2.3 eV for holes and 0.1 for electrons, against a measured 1.2 and 2.8 (Supardan and colleagues, 2019)."], "quench_ps": 13.8, "partly_crystallised": false, "density_g_cm3": 9.124, "optical_permittivity_zz": 5.045, "gap_ev": {"r2scan": 3.283, "hse06": 4.145, "dielectric_dependent_pbe0": 4.468, "dielectric_dependent_pbe0_with_vibrations": 4.215}, "cations": {"Hf": {"anions_around": 6.114, "median_bond_angstrom": 2.134}, "Y": {"anions_around": 7.25, "median_bond_angstrom": 2.367}}, "largest_force_left_ev_angstrom": 0.049, "structure_from_learned_potential": {"lattice_angstrom": [[11.148, 0.0, 0.0], [0.0, 11.148, 0.0], [0.0, 0.0, 11.148]], "sites_fractional": [["Hf", 0.8218, 0.3436, 0.5288], ["N", 0.3256, 0.1884, 0.8759], ["Hf", 0.3297, 0.7248, 0.519], ["Hf", 0.0996, 0.7713, 0.6951], ["Hf", 0.8216, 0.5894, 0.7036], ["Y", 0.0877, 0.0968, 0.469], ["O", 0.9344, 0.005, 0.3636], ["Hf", 0.3172, 0.124, 0.2373], ["Hf", 0.8383, 0.1534, 0.288], ["O", 0.0397, 0.913, 0.5844], ["Hf", 0.2573, 0.5921, 0.0533], ["O", 0.4502, 0.237, 0.1668], ["N", 0.6178, 0.6902, 0.0482], ["O", 0.6731, 0.0775, 0.3374], ["O", 0.1623, 0.5119, 0.1823], ["O", 0.3159, 0.8751, 0.6343], ["O", 0.6583, 0.3126, 0.456], ["Hf", 0.3683, 0.7987, 0.7997], ["N", 0.9523, 0.8416, 0.8026], ["N", 0.6195, 0.554, 0.3458], ["O", 0.4692, 0.3949, 0.8721], ["Hf", 0.8161, 0.3082, 0.8129], ["N", 0.2002, 0.8406, 0.8547], ["Hf", 0.5455, 0.5868, 0.1836], ["Hf", 0.8694, 0.8709, 0.4882], ["O", 0.9268, 0.5007, 0.4563], ["Hf", 0.8009, 0.6377, 0.0504], ["O", 0.8521, 0.0651, 0.1311], ["O", 0.9407, 0.7538, 0.3576], ["N", 0.2654, 0.1616, 0.5992], ["O", 0.7683, 0.2282, 0.6591], ["N", 0.2396, 0.4606, 0.9186], ["Y", 0.9512, 0.8904, 0.2006], ["N", 0.6209, 0.1831, 0.8509], ["Hf", 0.3488, 0.3226, 0.0175], ["N", 0.7462, 0.6651, 0.85], ["Y", 0.0957, 0.6378, 0.323], ["Hf", 0.5542, 0.4726, 0.4915], ["Hf", 0.3455, 0.5011, 0.7607], ["O", 0.2646, 0.6646, 0.6996], ["O", 0.0142, 0.3084, 0.861], ["O", 0.9107, 0.414, 0.6776], ["Hf", 0.0447, 0.8128, 0.9597], ["Hf", 0.1267, 0.3408, 0.2449], ["O", 0.8379, 0.7162, 0.5736], ["Hf", 0.6772, 0.0583, 0.7105], ["O", 0.8986, 0.4876, 0.9781], ["N", 0.443, 0.6388, 0.85], ["Hf", 0.2966, 0.8501, 0.237], ["O", 0.9182, 0.2326, 0.4324], ["O", 0.8181, 0.2632, 0.9914], ["O", 0.6606, 0.9391, 0.0125], ["O", 0.056, 0.9701, 0.0423], ["Hf", 0.2451, 0.0143, 0.9426], ["Hf", 0.7141, 0.1087, 0.9895], ["O", 0.72, 0.5138, 0.5618], ["N", 0.2076, 0.2226, 0.3607], ["N", 0.8738, 0.7985, 0.0393], ["O", 0.6595, 0.4713, 0.0637], ["O", 0.2502, 0.0008, 0.1246], ["Hf", 0.161, 0.2248, 0.7475], ["O", 0.7106, 0.2719, 0.2155], ["O", 0.7077, 0.4455, 0.7951], ["N", 0.1923, 0.4032, 0.6675], ["Hf", 0.4661, 0.2347, 0.7673], ["Hf", 0.7716, 0.8477, 0.8796], ["N", 0.8244, 0.0557, 0.855], ["O", 0.0226, 0.1673, 0.6409], ["O", 0.5093, 0.0939, 0.6419], ["O", 0.6375, 0.8959, 0.7654], ["O", 0.4358, 0.3717, 0.641], ["Hf", 0.7918, 0.6211, 0.3863], ["N", 0.1022, 0.08, 0.8465], ["Hf", 0.0696, 0.5068, 0.5798], ["Hf", 0.9642, 0.0197, 0.7376], ["O", 0.1329, 0.6774, 0.5248], ["Hf", 0.2861, 0.3267, 0.5008], ["N", 0.4569, 0.9667, 0.1998], ["Hf", 0.0553, 0.4904, 0.8773], ["O", 0.5169, 0.7594, 0.2442], ["N", 0.8444, 0.5628, 0.2169], ["O", 0.4148, 0.926, 0.9212], ["Hf", 0.5617, 0.2354, 0.3202], ["O", 0.3461, 0.7487, 0.0847], ["O", 0.4371, 0.3611, 0.3977], ["Hf", 0.5113, 0.8488, 0.065], ["O", 0.1257, 0.7886, 0.1914], ["O", 0.4389, 0.5956, 0.5594], ["O", 0.7247, 0.8193, 0.3816], ["N", 0.2089, 0.247, 0.1099], ["Y", 0.0051, 0.1659, 0.0215], ["O", 0.4045, 0.4915, 0.1091], ["N", 0.0152, 0.6063, 0.7353], ["Hf", 0.5704, 0.9136, 0.3374], ["O", 0.0927, 0.6379, 0.9832], ["O", 0.2497, 0.9767, 0.3778], ["Hf", 0.824, 0.3929, 0.1325], ["O", 0.4574, 0.8638, 0.4645], ["O", 0.2878, 0.7034, 0.3472], ["N", 0.9604, 0.2855, 0.1967], ["Hf", 0.5964, 0.5522, 0.9039], ["O", 0.8142, 0.9957, 0.6056], ["O", 0.4467, 0.1131, 0.3911], ["Hf", 0.3728, 0.027, 0.5345], ["O", 0.1653, 0.4504, 0.4231]]}, "structure_after_r2scan": {"lattice_angstrom": [[11.122, -0.221, -0.059], [-0.221, 11.184, -0.029], [-0.059, -0.029, 11.153]], "sites_fractional": [["Hf", 0.8181, 0.3405, 0.5369], ["N", 0.331, 0.1895, 0.8759], ["Hf", 0.3293, 0.7271, 0.5145], ["Hf", 0.1038, 0.7787, 0.6938], ["Hf", 0.8261, 0.5912, 0.7024], ["Y", 0.0843, 0.0992, 0.4716], ["O", 0.9305, 0.0074, 0.3639], ["Hf", 0.3095, 0.1328, 0.2418], ["Hf", 0.8362, 0.1521, 0.291], ["O", 0.0375, 0.9179, 0.5847], ["Hf", 0.2549, 0.5905, 0.0529], ["O", 0.4489, 0.2384, 0.1678], ["N", 0.6244, 0.6843, 0.046], ["O", 0.6672, 0.0763, 0.3374], ["O", 0.1606, 0.5147, 0.1827], ["O", 0.3085, 0.8773, 0.6306], ["O", 0.6525, 0.3076, 0.4661], ["Hf", 0.3755, 0.8028, 0.7962], ["N", 0.955, 0.8404, 0.8023], ["N", 0.6317, 0.541, 0.3428], ["O", 0.468, 0.3991, 0.8727], ["Hf", 0.8097, 0.3139, 0.8214], ["N", 0.2045, 0.8405, 0.8536], ["Hf", 0.5541, 0.5779, 0.1834], ["Hf", 0.8693, 0.8717, 0.4897], ["O", 0.9273, 0.4999, 0.4586], ["Hf", 0.8082, 0.6307, 0.0478], ["O", 0.8487, 0.0636, 0.1335], ["O", 0.9437, 0.7593, 0.359], ["N", 0.2644, 0.1653, 0.598], ["O", 0.7717, 0.2244, 0.6665], ["N", 0.2388, 0.4597, 0.9163], ["Y", 0.9447, 0.892, 0.1994], ["N", 0.6222, 0.1833, 0.8534], ["Hf", 0.3505, 0.324, 0.0194], ["N", 0.7486, 0.6619, 0.8464], ["Y", 0.0887, 0.6405, 0.3177], ["Hf", 0.5551, 0.4729, 0.4928], ["Hf", 0.3439, 0.5035, 0.7616], ["O", 0.2719, 0.6652, 0.6958], ["O", 0.0162, 0.3038, 0.8625], ["O", 0.9114, 0.4176, 0.6857], ["Hf", 0.0489, 0.8119, 0.9633], ["Hf", 0.1262, 0.3452, 0.2473], ["O", 0.8395, 0.714, 0.5702], ["Hf", 0.6736, 0.0544, 0.7134], ["O", 0.8965, 0.4793, 0.9684], ["N", 0.4462, 0.6447, 0.8495], ["Hf", 0.2854, 0.8592, 0.2311], ["O", 0.9124, 0.2344, 0.4377], ["O", 0.8201, 0.2579, 0.9961], ["O", 0.6605, 0.9326, 0.0147], ["O", 0.0535, 0.9716, 0.0454], ["Hf", 0.2519, 0.0172, 0.9392], ["Hf", 0.7135, 0.1027, 0.9907], ["O", 0.7217, 0.5106, 0.5641], ["N", 0.2031, 0.2269, 0.3616], ["N", 0.8737, 0.7957, 0.0358], ["O", 0.6647, 0.469, 0.0634], ["O", 0.2551, 0.0101, 0.1191], ["Hf", 0.1597, 0.2251, 0.7486], ["O", 0.7132, 0.2735, 0.2222], ["O", 0.7009, 0.4424, 0.7936], ["N", 0.1917, 0.4054, 0.6662], ["Hf", 0.4709, 0.2399, 0.7682], ["Hf", 0.7698, 0.8445, 0.8816], ["N", 0.8196, 0.0464, 0.8567], ["O", 0.0224, 0.1658, 0.6426], ["O", 0.5067, 0.0954, 0.6447], ["O", 0.6269, 0.8916, 0.7685], ["O", 0.4366, 0.3791, 0.6409], ["Hf", 0.7984, 0.6182, 0.3872], ["N", 0.1041, 0.0786, 0.8476], ["Hf", 0.0728, 0.5112, 0.5771], ["Hf", 0.9613, 0.0176, 0.7404], ["O", 0.1342, 0.6803, 0.5222], ["Hf", 0.2859, 0.3321, 0.5015], ["N", 0.4565, 0.9503, 0.2036], ["Hf", 0.055, 0.4877, 0.8682], ["O", 0.5354, 0.7476, 0.2423], ["N", 0.8595, 0.5638, 0.215], ["O", 0.4173, 0.9255, 0.9255], ["Hf", 0.5619, 0.2357, 0.3229], ["O", 0.3408, 0.749, 0.0873], ["O", 0.437, 0.3621, 0.396], ["Hf", 0.511, 0.8373, 0.0674], ["O", 0.1153, 0.789, 0.1787], ["O", 0.4402, 0.5997, 0.5391], ["O", 0.7269, 0.8152, 0.3812], ["N", 0.2064, 0.2521, 0.1115], ["Y", 0.0078, 0.1647, 0.0221], ["O", 0.4038, 0.4927, 0.1084], ["N", 0.0208, 0.6108, 0.7311], ["Hf", 0.5727, 0.9038, 0.3386], ["O", 0.0922, 0.6342, 0.9788], ["O", 0.2431, 0.9837, 0.3706], ["Hf", 0.8272, 0.3897, 0.1342], ["O", 0.4573, 0.8689, 0.4673], ["O", 0.2799, 0.7165, 0.3431], ["N", 0.96, 0.2835, 0.2], ["Hf", 0.5956, 0.5547, 0.9018], ["O", 0.8066, 0.9899, 0.6079], ["O", 0.4392, 0.1197, 0.3909], ["Hf", 0.3693, 0.0319, 0.5343], ["O", 0.1678, 0.4541, 0.4218]]}, "run_times": ["r²SCAN and HSE06 on the channel's crystal in our DFT code (8 atoms): 8 s on 16 vCPUs (Intel Xeon).", "melt, quench and vibrations of the glass with PET-MAD, 6 runs (105 atoms): 1,625 to 1,738 s each on 4 vCPUs (AMD EPYC).", "r²SCAN relaxation of the glass in our DFT code, 6 runs (105 atoms): 248 to 1,075 s each on 16 vCPUs (AMD EPYC, Intel Xeon).", "levels of the glass in our DFT code, once with HSE06 and twice with dielectric-dependent PBE0, 6 runs (105 atoms): 567 to 941 s each on 16 vCPUs (AMD EPYC).", "melt and quench of the insulator on the channel with PET-MAD, 10 runs (278 atoms): 1,010 to 2,193 s each on 16 vCPUs (AMD EPYC, Intel Xeon).", "r²SCAN relaxation of the stack in our DFT code, 10 runs (374 atoms): 303 to 658 s each on 16 vCPUs (AMD EPYC, Intel Xeon)."]}